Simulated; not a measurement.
{"formula": "MgAg2", "space_group": "Cmcm", "property": "plasma frequency and Fermi velocity", "method": {"name": "r²SCAN", "program": "The DFT code and BoltzTraP2 26.3.1", "known_error": "In our tests on 28 metals, its plasma frequencies missed the measured ones by 13% in the median and were mostly too high, most of all in the magnets Fe and FeSn, at 1.7 and 2.6 times the measured."}, "notes": ["BoltzTraP2 interpolated the bands from 822 irreducible k-points. The sums over the Fermi surface are at 300 K, without spin–orbit coupling. The plasma frequency is Drude's, unscreened. All electrons are taken to have one mean free path λ, which isn't calculated. Correlations that make electrons heavier are left out."], "values": {"plasma_frequency_eV": 8.09, "rms_fermi_velocity_1e5_m_per_s": 12.2, "resistivity_times_mean_free_path_1e-16_ohm_m2": 9.59, "lowest_plasma_frequency_eV": 7.87, "highest_plasma_frequency_eV": 8.48, "resistivity_times_mean_free_path_along_best_axis_1e-16_ohm_m2": 8.91, "resistivity_times_mean_free_path_along_worst_axis_1e-16_ohm_m2": 10.1}, "structure": {"cell": {"a": 8.9, "b": 4.949, "c": 4.818}, "sites": [["Mg", "4c", 0, 0.201, 0.25], ["Ag", "8g", 0.1662, 0.6902, 0.25]], "relaxed_in": "r²SCAN", "starting_structure": "a calculated one from the Materials Project"}, "ground_state": {"method": "r²SCAN", "program": "dft", "energy_above_hull_meV_per_atom": 13, "magnetic_order": "none"}, "notes_on_the_results": {"notes": ["The plasma frequency is 8.48 eV along c, 7.90 along a and 7.87 along b, with a root mean square of 8.09. On their own k-mesh, these sums have 0.30 states per eV and atom at the Fermi level.", "The resistivity times λ is 8.91 × 10⁻¹⁶ Ω m² along c, 9.82 along a and 10.1 along b, with a harmonic mean of 9.59."]}, "run_times": {"this_property": ["r²SCAN single point with band energies (6 atoms, 448 k-points, bands at 138 k-points): 17 s on 4 vCPUs (AMD EPYC).", "r²SCAN single point with band energies, 4 runs (6 atoms, 448 k-points): from 6 s (bands at 320 k-points) to 11 s (bands at 822 k-points) on 16 vCPUs (AMD EPYC), summing to 36 s.", "BoltzTraP2, band interpolation and Boltzmann transport, 3 runs (6 atoms, 4 bands): from 9 s (138 irreducible k-points) to 17 s (822 irreducible k-points) on 4 vCPUs (AMD EPYC), summing to 36 s.", "Together these used 13 vCPU-minutes."]}}